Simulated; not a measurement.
{"formula": "K2TcO4", "space_group": "C2/m", "property": "relaxed structure and formation energy", "method": {"name": "r²SCAN", "program": "dft", "known_error": "On oxides and halides in our tests, it missed measured formation enthalpies by 0.07 eV per atom and volumes by 1% on average. Its competing phases and elements may have used any of our builds. Put on one zero, their energies agreed within 0.13 meV per atom in nine of ten, but about one magnetic run in fifty ended in another state."}, "notes": ["A learned potential took the relaxation's first steps, and DFT finished it. No distortion of lower symmetry was looked for, except any that an order of spins or orbitals brings, so the crystal may be unstable against one.", "The hull is built from a list of measured and predicted phases of these elements, in the same method. Most of those were relaxed by a learned potential and then loosely by DFT, which in a few left the potential's cell as it was.", "In our tests the cohesive energies of 22 transition metals missed by 0.4 eV per atom on average, and a compound carries its elements' errors in proportion.", "The density takes Tc's mass number as 98.", "A label such as K1 counts that element's sites, in the structure's order.", "The formation energy is relative to bcc K, hcp Tc and O₂ molecules.", "Technetium has no stable isotope, so this crystal is radioactive.", "Its gap is called direct or indirect in the zone of the magnetic cell, which is twice as large as the crystal's primitive cell and folds its bands.", "r²SCAN can choose the wrong magnetic order, or give one to a crystal that really has none."], "caution": "Some of these results are doubtful; see the notes after them.", "structure": {"cell": {"a": 12.445, "b": 6.06, "c": 7.441, "beta": 116.22}, "sites": [["K", "4i", 0.0129, 0, 0.2357], ["K", "4i", 0.3445, 0, 0.2478], ["Tc", "4i", 0.3225, 0, 0.7713], ["O", "4i", 0.1647, 0, 0.6319], ["O", "4i", 0.4149, 0, 0.6468], ["O", "8j", 0.1444, 0.2538, 0.0869]], "relaxed_in": "r²SCAN", "before_relaxation": {"source": "a guess, made by putting other elements into another crystal's structure, and relaxing or resizing it with learned potentials", "space_group": "C2/m", "cell": {"a": 12.468, "b": 6.082, "c": 7.541, "beta": 116.09}, "sites": [["K", "4i", 0.0107, 0, 0.2361], ["K", "4i", 0.3439, 0, 0.2516], ["Tc", "4i", 0.3239, 0, 0.7744], ["O", "4i", 0.1677, 0, 0.6239], ["O", "4i", 0.4107, 0, 0.6426], ["O", "8j", 0.142, 0.2632, 0.0753]]}}, "values": {"formation_energy_eV_per_atom": -1.854, "energy_above_hull_meV_per_atom": 0, "cohesive_energy_eV_per_atom": 4.61, "band_gap_eV": 0.54, "gap_is_direct": false, "least_direct_gap_eV": 0.56, "density_g_per_cm3": 3.17, "volume_Å3_per_atom": 17.98, "magnetic_order": "antiferromagnetic", "kind_of_order_is_decided_in_this_method": true, "net_moment_μB_per_formula_unit": 0.0, "dimensions_of_bonding": 3, "is_polar": false, "nearest_neighbours_Å": {"Tc–O": 1.77, "K–O": 2.7}, "neighbours": {"K1": "8 O (6 at 2.71 to 2.81 and 2 at 3.17 Å)", "K2": "8 O at 2.70 to 3.18 Å", "Tc": "4 O at 1.77 Å [TcO₄ tetrahedron, angles 105 to 120°]", "O1": "1 Tc at 1.77 Å and 4 K (1 at 2.71, 1 at 2.79 and 2 at 3.18 Å)", "O2": "1 Tc at 1.77 Å and 4 K (1 at 2.70, 1 at 2.74 and 2 at 3.17 Å)", "O3": "1 Tc at 1.77 Å and 4 K at 2.71 to 2.96 Å"}, "shortest_distances_of_other_pairs_Å": {"K–K": 3.38, "K–Tc": 3.43}, "lowest_mixture_of_other_formulas": [{"formula": "K3Tc2O8", "space_group": "R-3m", "share_of_atoms": 0.557, "formation_energy_eV_per_atom": -1.864, "structure_is_by_analogy": true}, {"formula": "K3TcO5", "space_group": "P3_121", "share_of_atoms": 0.257, "formation_energy_eV_per_atom": -1.812, "structure_is_by_analogy": true}, {"formula": "K5Tc2O6", "space_group": "C2/c", "share_of_atoms": 0.186, "formation_energy_eV_per_atom": -1.645, "structure_is_by_analogy": true}], "energy_above_that_mixture_meV_per_atom": -43}, "notes_on_the_results": {"notes": ["Another structure of this formula, one built by analogy with a form of K₂RuO₄, in space group Pnma, lies 17 meV per atom above the crystal.", "The relaxed crystal is itself among the listed phases, one built by analogy with a form of K₂WO₄.", "Without a U, the gap in r²SCAN of a compound with moments on an open d shell can be several times too narrow."]}, "run_times": {"relaxation_and_ground_state": ["The learned potential PET-MAD, first guess at the structure, which DFT may not use (14 atoms): 9 s on 4 vCPUs (AMD EPYC).", "r²SCAN single point, 7 runs (14 atoms): from 12 s (48 k-points, light settings) to 33 s (48 k-points, spin-polarised, light settings) on 4 vCPUs (Intel Xeon), summing to 2.4 min.", "r²SCAN single point, 14 runs (spin-polarised): from 5 s (28 atoms, 30 k-points, light settings) to 1.8 min (28 atoms, 108 k-points) on 16 vCPUs, summing to 5.3 min.", "r²SCAN relaxation (14 atoms, 72 k-points, spin-polarised, 6 steps): 21 s on 16 vCPUs (Intel Xeon).", "r²SCAN single point with band energies, 2 runs (28 atoms, 108 k-points, spin-polarised): 69 s (bands at 59 k-points) and 2.5 min (bands at 185 k-points) on 16 vCPUs (Intel Xeon).", "Together these used 2.7 vCPU-hours."]}}